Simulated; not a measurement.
{"formula": "WSe2", "space_group": "P6_3/mmc", "property": "lattice thermal conductivity", "of": {"temperature_K": 300}, "method": {"name": "the phonons' Boltzmann equation with three-phonon, four-phonon and isotope scattering, and wave-like tunnelling between branches, on forces from r²SCAN+rVV10", "program": "The DFT code, phono3py 4.13 and FourPhonon 1.3, with our own scripts for the force constants", "known_error": "In our test of r²SCAN+rVV10 near 300 K on 14 crystals of layers or chains, and none of molecules, it was typically a factor of 1.4 from the measured value, and mostly too high."}, "notes": ["The conductivity is a mean over directions, for the perfect lattice as it is at 0 K, whether or not that survives to this temperature.", "The force constants were fitted to the forces in 92 randomly displaced supercells, with Born charges found by perturbation theory with r²SCAN.", "Across weak bonds the value is the least sure: in three layered crystals, other random supercells moved it by 11 to 24%, and the ratio of the best direction to the worst by up to 37%.", "The strongest bonds set the cubic forces' share, which says little of a loosely held atom.", "The carriers' medians are weighted by the heat that each mode carries, and that of the free path needn't be the product of the other two. These medians follow whichever modes still carry the heat, so more scattering can raise them.", "The carriers' speed along a direction is only its part that way, and the figures that name no direction are of the mean.", "Branches are counted from the lowest at each wavevector.", "The phonons' mesh has 2,205 wavevectors, and a listed mode's share of the heat is that of all its equivalent wavevectors together. The modes nearest Γ also stand for the longer waves that the mesh misses, so their shares, and those of the lowest frequencies, depend on the mesh.", "The grains' walls are taken to scatter every phonon.", "Wavevectors q are in the reciprocal axes of the conventional cell.", "The values leave out spin–orbit coupling.", "The remaining notes are on the crystal's structure and ground state.", "The gap in r²SCAN+rVV10 is typically 20 to 30% too narrow, by our tests."], "values": {"conductivity_W_per_m_K": 39, "conductivity_by_axis_W_per_m_K": {"a": 58, "b": 58, "c": 2.6}, "isotopically_pure_conductivity_W_per_m_K": 42, "conductivity_in_100_nm_grains_W_per_m_K": 16, "lattice_thermal_diffusivity_mm2_per_s": 21, "isochoric_heat_capacity_MJ_per_m3_K": 1.86, "heat_carriers": {"median_free_path_nm": 150, "median_speed_km_per_s": 2.6, "median_lifetime_ps": 48, "percent_of_heat_capacity_that_carries_half_the_heat": 4.0}, "heat_carriers_along_the_best_direction": {"median_speed_km_per_s": 2.2, "median_lifetime_ps": 48, "percent_of_heat_capacity_that_carries_half_the_heat": 2.7}, "heat_carriers_along_the_worst_direction": {"median_speed_km_per_s": 1.1, "median_lifetime_ps": 110, "percent_of_heat_capacity_that_carries_half_the_heat": 0.14}, "frequency_below_which_heat_is_carried_cm-1": {"50%": 68, "90%": 109}, "percent_of_heat_by_frequency_cm-1": {"0 to 40": 20, "40 to 60": 21, "60 to 80": 19, "80 to 100": 22, "100 to 120": 13, "over 120": 5}, "percent_of_heat_by_branch": {"1": 16, "2": 15, "3": 16, "4": 17, "5": 18, "6": 15, "7 to 18": 2}, "modes_that_carry_the_most_heat": [{"branch": 4, "at": "q = (1/21, 0, 1/5)", "equivalent_wavevectors": 12, "frequency_cm-1": 27, "speed_km_per_s": 4.4, "lifetime_ps": 180, "percent_of_heat": 2.6}, {"branch": 3, "at": "q = (1/21, 0, 0)", "equivalent_wavevectors": 6, "frequency_cm-1": 26, "speed_km_per_s": 4.6, "lifetime_ps": 200, "percent_of_heat": 1.9}, {"branch": 5, "at": "q = (2/21, 1/21, 1/5)", "equivalent_wavevectors": 24, "frequency_cm-1": 66, "speed_km_per_s": 4.0, "lifetime_ps": 53, "percent_of_heat": 1.2}, {"branch": 5, "at": "q = (1/21, 0, 2/5)", "equivalent_wavevectors": 12, "frequency_cm-1": 29, "speed_km_per_s": 3.8, "lifetime_ps": 120, "percent_of_heat": 1.1}, {"branch": 5, "at": "q = (2/21, 1/21, 2/5)", "equivalent_wavevectors": 24, "frequency_cm-1": 66, "speed_km_per_s": 3.9, "lifetime_ps": 50, "percent_of_heat": 1.1}, {"branch": 6, "at": "q = (2/21, 1/21, 2/5)", "equivalent_wavevectors": 24, "frequency_cm-1": 67, "speed_km_per_s": 3.8, "lifetime_ps": 53, "percent_of_heat": 1.1}, {"branch": 6, "at": "q = (2/21, 1/21, 1/5)", "equivalent_wavevectors": 24, "frequency_cm-1": 67, "speed_km_per_s": 3.7, "lifetime_ps": 53, "percent_of_heat": 1.0}, {"branch": 5, "at": "q = (2/21, 0, 1/5)", "equivalent_wavevectors": 12, "frequency_cm-1": 51, "speed_km_per_s": 4.3, "lifetime_ps": 81, "percent_of_heat": 1.0}], "heat_capacity_weighted_anharmonic_linewidth_percent_of_frequency": 0.21, "cubic_forces_at_classical_thermal_displacements_percent_of_harmonic": 12, "four_phonon_percent_of_heat_carrying_phonons_scattering": 2, "tunnelling_percent_of_conductivity": 0}, "measured": ["The measured thermal conductivity of the lattice is 2.45 W/(m K), along c, by time-domain thermoreflectance, on a single crystal (Qian et al., arXiv:1802.10009, 2018).", "The measured thermal conductivity of the lattice is 40 W/(m K), in the basal plane, by time-domain thermoreflectance, on a single crystal (Qian et al., arXiv:1802.10009, 2018).", "Defects scatter too, so a real sample's value tends to lie below a perfect crystal's.", "Measured: thermal conductivity 2.45 W/(m K) (along c, 295 K, time-domain thermoreflectance).", "Measured: thermal conductivity 40 W/(m K) (in the basal plane, 295 K, time-domain thermoreflectance).", "Measured: thermal conductivity 2.2 W/(m K) (along c, 295 K, time-domain thermoreflectance)."], "structure": {"cell": {"a": 3.3, "c": 13.15}, "sites": [["W", "2c", "1/3", "2/3", 0.25], ["Se", "4f", "1/3", "2/3", 0.6233]], "relaxed_in": "r²SCAN+rVV10", "starting_structure": "a measured one from the Crystallography Open Database"}, "ground_state": {"method": "r²SCAN+rVV10", "program": "dft", "energy_above_hull_meV_per_atom": 0, "magnetic_order": "none"}, "notes_on_the_results": {"notes": ["The conductivity would be 3% higher without four-phonon scattering, and 19% lower in the relaxation-time approximation.", "Our own correction for the longest sound waves, which phono3py's mesh samples poorly, gives 3% of the conductivity.", "A separate calculation of its harmonic spectrum, by frozen waves, found no imaginary mode at its own wavevectors."]}, "run_times": {"this_property": ["Drawing of randomly displaced supercells: 1 s on 4 vCPUs (AMD EPYC).", "r²SCAN+rVV10 single point, 76 runs: from 20 s (24 atoms, 20 k-points) to 54 s (30 atoms, 20 k-points) on 16 vCPUs, summing to 43 min.", "r²SCAN+rVV10 single point, 20 runs: from 44 s (18 atoms, 20 k-points) to 1.8 min (24 atoms, 15 k-points) on 4 vCPUs, summing to 21 min.", "r²SCAN DFPT permittivity and Born charges with their ground state (6 atoms, 128 k-points, 128-point k-mesh for the field's response in a reduced basis): 79 s on 4 vCPUs (AMD EPYC).", "phono3py and FourPhonon, phonon Boltzmann transport with three-phonon scattering and randomly sampled four-phonon processes, after a fit of force constants to given forces (6 atoms, 2,205 three-phonon q-points): 4.0 min on 16 vCPUs (Intel Xeon).", "Together these used 14 vCPU-hours."]}}